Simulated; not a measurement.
{"formula": "Zr4CoAg", "space_group": "P4/mcc", "property": "relaxed structure and formation energy", "method": {"name": "r²SCAN", "program": "dft", "known_error": "On alloys and other crystals with few anions or none in our tests, it missed measured formation enthalpies by 0.05 eV per atom and volumes by 1.5% on average. Its competing phases and elements may have used any of our builds. Put on one zero, their energies agreed within 0.13 meV per atom in nine of ten, but about one magnetic run in fifty ended in another state."}, "notes": ["A learned potential took the relaxation's first steps, and DFT finished it. No distortion of lower symmetry was looked for, except any that an order of spins or orbitals brings, so the crystal may be unstable against one.", "The hull is built from a list of measured and predicted phases of these elements, in the same method. Most of those were relaxed by a learned potential and then loosely by DFT, which in a few left the potential's cell as it was.", "In our tests the cohesive energies of 22 transition metals missed by 0.4 eV per atom on average, and a compound carries its elements' errors in proportion.", "The states at the Fermi level are averaged over about 0.1 eV.", "The formation energy is relative to ω-Zr (lower in r²SCAN than its usual form), ferromagnetic fcc Co (lower in r²SCAN than its usual form) and fcc Ag.", "Our list of phases has no other structure of this formula, so none was compared.", "r²SCAN puts the magnetic metals Cr, Fe and Co too low in energy beside many of their compounds, so one that has been made can seem unstable, most of all where that element is among its competing phases. In our tests, the formation energies of CoSb, Co₂P, Zr₂Co, HfCo₂, FeGe, FeSi and Cr₃Si lay about 0.1 to 0.2 eV per atom above measured ones, but those of Pt's alloys with Cr or Fe (CrPt₃, FePt, FePt₃ and Fe₃Pt) lay about as far below."], "values": {"formation_energy_eV_per_atom": -0.089, "energy_above_hull_meV_per_atom": 65, "cohesive_energy_eV_per_atom": 5.15, "band_gap_eV": 0.0, "states_at_fermi_level_per_eV_per_atom": 1.0, "unenhanced_sommerfeld_coefficient_mJ_per_K2_per_mol_of_atoms": 2.36, "density_g_per_cm3": 7.4, "volume_Å3_per_atom": 19.88, "magnetic_order": "none", "dimensions_of_bonding": 3, "is_polar": false, "nearest_neighbours_Å": {"Zr–Co": 2.69, "Ag–Ag": 2.73}, "neighbours": {"Zr": "2 Co at 2.69 Å (61° apart), 2 Ag at 2.97 Å and 11 Zr at 3.06 to 3.73 Å", "Co": "8 Zr at 2.69 Å and 2 Co at 2.73 Å", "Ag": "2 Ag at 2.73 Å and 8 Zr at 2.97 Å"}, "lowest_mixture_of_other_formulas": [{"formula": "Zr2Ag", "space_group": "I4/mmm", "share_of_atoms": 0.5, "formation_energy_eV_per_atom": -0.097, "structure_is_from": "the Materials Project"}, {"formula": "ZrCo", "space_group": "Pm-3m", "share_of_atoms": 0.333, "formation_energy_eV_per_atom": -0.318, "structure_is_from": "the Materials Project"}, {"formula": "Zr", "share_of_atoms": 0.167}], "energy_above_that_mixture_meV_per_atom": 65}, "structure": {"cell": {"a": 6.613, "c": 5.454}, "sites": [["Zr", "8m", 0.1442, 0.3193, 0], ["Co", "2a", 0, 0, 0.25], ["Ag", "2c", 0.5, 0.5, 0.25]], "relaxed_in": "r²SCAN", "before_relaxation": {"source": "a calculated one from the Alexandria database", "space_group": "P4/mcc", "cell": {"a": 6.661, "c": 5.425}, "sites": [["Zr", "8m", 0.1433, 0.3213, 0], ["Co", "2a", 0, 0, 0.25], ["Ag", "2c", 0.5, 0.5, 0.25]]}}, "notes_on_the_results": {"notes": ["No lower state came from starting with parallel or opposed spins."]}, "run_times": {"relaxation_and_ground_state": ["The learned potential PET-OMat, first guess at the structure, which DFT may not use (12 atoms): 7 s on 4 vCPUs (AMD EPYC).", "r²SCAN single point, 7 runs (12 atoms): from 17 s (128 k-points, light settings) to 61 s (128 k-points, spin-polarised, light settings) on 4 vCPUs, summing to 4.0 min.", "r²SCAN single point, 4 runs (24 atoms, spin-polarised, light settings): from 32 s to 54 s (both of those: 64 k-points) on 16 vCPUs (Intel Xeon), summing to 2.9 min.", "r²SCAN relaxation (12 atoms, 160 k-points, 5 steps): 31 s on 16 vCPUs (Intel Xeon).", "r²SCAN single point with band energies (12 atoms, 180 k-points, bands at 100 k-points): 17 s on 16 vCPUs (Intel Xeon).", "Together these used 76 vCPU-minutes."]}}